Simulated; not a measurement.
{"formula": "Ag2Nb2(P2O7)3", "space_group": "P6_3/m", "property": "refractive index and optical absorption", "method": {"name": "r²SCAN by independent particles, moved to HSE06's gap, without excitons, local fields, phonons or spin–orbit coupling", "program": "dft", "known_error": "In our tests on 54 crystals with direct gaps over 1.2 eV, it missed the refractive index measured below the gap by 3% on average, while Abbe numbers were about a quarter too high, and absorption near the edge was often only half the measured."}, "notes": ["The onsets share the error of HSE06's gap. In our tests on 25 oxides of early transition metals to which it gave 2 to 4 eV, HSE06 missed the measured gap, mostly an edge of absorption, by 0.4 eV on average, and was usually too wide.", "The remaining notes are on the crystal's structure and ground state.", "r²SCAN puts Cu's and Ag's filled d levels too high, so such a compound's gap is typically 0.8 to 1.5 eV too narrow, and can close."], "caution": "Some of these results are doubtful; see the notes after them.", "values": {"refractive_index_at_long_wavelengths": 1.77, "electronic_permittivity": 3.15, "refractive_index_at_589_nm": 1.86, "refractive_index_at_589_nm_by_polarisation": {"across c": 1.89, "along c": 1.81}, "birefringence_at_long_wavelengths": 0.056, "birefringence_at_589_nm": 0.078, "abbe_number": null, "onset_of_direct_absorption_at_1_per_μm_eV": 2.75, "onset_above_band_gap_eV": 0.15, "onset_of_direct_absorption_at_10_per_μm_eV": 2.85, "direct_absorption_at_589_nm_per_μm": 0, "efficiency_of_an_ideal_solar_cell_0.5_μm_thick_by_direct_absorption_percent": 7.7}, "structure": {"cell": {"a": 9.076, "c": 12.809}, "sites": [["Ag", "2a", 0, 0, 0.25], ["Ag", "2b", 0, 0, 0], ["Nb", "4f", "1/3", "2/3", 0.0213], ["P", "12i", 0.0201, 0.3653, 0.635], ["O", "6h", 0.4438, 0.3963, 0.25], ["O", "12i", 0.059, 0.2263, 0.6276], ["O", "12i", 0.1378, 0.5222, 0.5689], ["O", "12i", 0.1665, 0.6876, 0.1085]], "relaxed_in": "r²SCAN", "starting_structure": "a guess, made by putting other elements into another crystal's structure, and relaxing or resizing it with learned potentials"}, "ground_state": {"method": "r²SCAN", "program": "dft", "energy_above_hull_meV_per_atom": 0, "magnetic_order": "none"}, "notes_on_the_results": {"notes": ["Every transition is moved up by 1.21 eV, which makes the least direct gap 2.60 eV, as in HSE06. That is also its band gap.", "The transition across r²SCAN's least direct gap, at Γ, is forbidden or nearly so: its Kane energy 2|p|²/m is under 0.01 eV. The first transition at that point whose mean Kane energy is 1 eV or more lies 2.65 eV higher.", "Up to 10 eV, the mean ε₂, smoothed by 0.1 eV, has peaks of 1.8 at 3.0 eV, 2.9 at 5.5 eV, 2.3 at 6.2 eV and 2.1 at 7.0 eV.", "The mean index rises by 0.1308 from 656 to 486 nm, for an Abbe number of 6.6, which doesn't count, since the crystal absorbs at or near those wavelengths.", "Sunlight (AM1.5G) offers 5.0 mA/cm² above the band gap of 2.60 eV, of which a film 500 nm thick on a mirror, with no reflection at its front, absorbs 3.6. With only the radiative loss of a perfect absorber with that gap, a film's efficiency would be 7.7%.", "Spin–orbit coupling, which is left out, narrows the band gap by 0.10 eV, and may move the onsets by as much."]}, "run_times": {"this_property": ["HSE06 single point with band energies (62 atoms, 2×2×2 k-mesh, bands at 2 k-points): 23 s on 32 vCPUs (AMD EPYC).", "r²SCAN single point with independent-particle optics (62 atoms, 3×3×3 k-mesh, 431 bands, k·p interpolation between the k-points): 62 s on 16 vCPUs (AMD EPYC).", "r²SCAN single point with independent-particle optics (62 atoms, 3×3×3 k-mesh, 1 k-point for the optics, 100 empty bands): 30 s on 16 vCPUs (AMD EPYC).", "Together these used 37 vCPU-minutes."]}}